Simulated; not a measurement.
{"formula": "BaCu2CoSe4", "space_group": "Ama2", "property": "electric field gradients and quadrupole couplings", "method": {"name": "r²SCAN", "program": "dft", "known_error": "In our tests on 74 crystals, none a known magnet or with a U, 83 quadrupole couplings lay typically 10% from the measured ones, but small ones can be far off, and in four salts with nearly degenerate d orbitals Fe's Mössbauer splittings were mostly 1.6 to 3 times too large."}, "notes": ["The gradients are for atoms at rest. Vzz is the tensor's principal value of largest size. A coupling is the size of eQVzz/h, for the isotope's tabulated quadrupole moment Q (Stone, IAEA, INDC(NDS)-0833, 2021). A site's number counts its element's sites in the structure's order.", "The gradients are those of the magnetic state, whose order, uneven filling of the orbitals or slight distortion can give a site a gradient or an asymmetry that the structure's symmetry forbids. Where it makes a site's atoms differ, the largest is given. An NQR line leaves out the hyperfine field of that order, which would split it.", "The remaining notes are on the crystal's structure and ground state.", "Without a U, r²SCAN can turn an insulating sulfide or selenide with moments into a metal, as r²SCAN did GaV₄S₈ in our tests, though most such metals had no gap in HSE06 either.", "r²SCAN can give a metal moments that are too large, or that the real one lacks, and can choose the wrong order."], "caution": "Some of these results are doubtful; see the notes after them.", "values": {"sites": {"Ba": {"Vzz_1e21_V_per_m2": 5.83, "asymmetry": 0.54, "isotope": "137Ba", "quadrupole_coupling_size_MHz": 33.3, "highest_NQR_line_MHz": 17.4}, "Cu": {"Vzz_1e21_V_per_m2": 2.43, "asymmetry": 0.07, "Vzz_axis": "at 14° to its shortest bond (to Se)", "isotope": "63Cu", "quadrupole_coupling_size_MHz": 12.9, "highest_NQR_line_MHz": 6.46}, "Co": {"Vzz_1e21_V_per_m2": -1.96, "asymmetry": 0.47, "isotope": "59Co", "quadrupole_coupling_size_MHz": 19.9, "highest_NQR_line_MHz": 4.16}, "Se1": {"Vzz_1e21_V_per_m2": 12.6, "asymmetry": 0.4}, "Se2": {"Vzz_1e21_V_per_m2": 11.6, "asymmetry": 0.37}, "Se3": {"Vzz_1e21_V_per_m2": -16.7, "asymmetry": 0.45}}}, "structure": {"cell": {"a": 10.532, "b": 11.459, "c": 6.505}, "sites": [["Ba", "4a", 0, 0, 0], ["Cu", "8c", 0.125, 0.2178, 0.4084], ["Co", "4b", 0.25, 0.3627, 0.9083], ["Se", "4b", 0.25, 0.0558, 0.294], ["Se", "4b", 0.25, 0.3773, 0.2643], ["Se", "8c", 0.0818, 0.2563, 0.7667]], "relaxed_in": "r²SCAN", "starting_structure": "a calculated one from the Open Quantum Materials Database"}, "ground_state": {"method": "r²SCAN", "program": "dft", "energy_above_hull_meV_per_atom": 69, "magnetic_order": "ferromagnetic"}, "notes_on_the_results": {"notes": ["Among the atoms of Cu, Vzz lies along 4 different directions.", "By Löwdin's projections, Cu's d orbitals hold 9.67 electrons, and dxy + dx²−y² − (dxz + dyz)/2 − dz² is +0.05, with z along the axis of Vzz. These counts move charge from anions to cations, so they compare only between sites with like neighbours, and to about 0.03 electron. A positive imbalance makes Vzz more positive, but uneven p orbitals, which aren't counted, often outweigh it.", "At Ba, Co, Se1, Se2 and Se3, a coarser mesh of k-points may change the gradient by up to a quarter, or by 0.04 × 10²¹ V/m² where it is small."]}, "run_times": {"this_property": ["r²SCAN single point with electric field gradients, 2 runs (16 atoms, spin-polarised): 3.2 min (480 k-points) and 5.8 min (256 k-points) on 16 vCPUs.", "r²SCAN single point (16 atoms, 256 k-points, spin-polarised): 4.8 min on 16 vCPUs (Intel Xeon).", "Together these used 3.7 vCPU-hours."]}}